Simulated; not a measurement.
{"formula": "Sr4Fe3InO12", "space_group": "Im-3m", "property": "optical response and colour of a metal", "method": {"name": "r²SCAN+U (U = 2.5 eV on Fe)", "program": "dft", "known_error": "In our tests on 21 metals, its reflectance near 633 nm missed the measured one by 4 percentage points in the median, but by 19 to 28 in copper, TiN and AuAl₂, and in an earlier test by 38 in VN."}, "notes": ["The spectrum is that of independent particles, without local fields or spin–orbit coupling. The free electrons' damping isn't calculated, but taken as 0.1 eV. The transitions between bands are smeared by 0.1 eV, and their lifetimes, which would smooth peaks and dips, are left out.", "A reflectance is a flat surface's at normal incidence, and the colour is that of its mirror reflection in daylight. They and ε are means over polarisations. The film is free-standing and has that mean ε, and the sunlight is AM1.5G. The sphere is far smaller than the wavelength, and a value for a range is a mean over photon energy. The dip is the lowest clear local minimum from 390 to 750 nm, and its place is only rough.", "These are the figures of the magnetic order that is given, and can change much with that order. The plasma energy and colour can be far off if the moments are false.", "The lowest plasmon is taken as the first energy at which ε₁ rises through zero with an ε₂ under 2, or under 5 if that zero is sharp.", "The remaining notes are on the crystal's structure and ground state.", "r²SCAN+U can choose the wrong magnetic order, or give one to a crystal that really has none."], "caution": "The crystal's structure or ground state is in some doubt; see the notes after the results.", "values": {"unscreened_plasma_energy_of_free_electrons_eV": 2.72, "lowest_plasmon_eV": null, "interband_onset_eV": null, "reflectance_percent": {"450 nm": 39, "550 nm": 21, "633 nm": 16, "650 nm": 16}, "permittivity_at_633_nm": {"ε1": 3.8, "ε2": 2.8}, "dip_in_reflectance": {"wavelength_nm": 650, "reflectance_percent": 16}, "interband_ε2": {"0.5 eV": 12, "0.75 eV": 4.0, "1 eV": 3.0, "1.25 eV": 3.6, "1.5 eV": 4.3, "2 eV": 2.7, "3 eV": 7.3, "5 eV": 1.4}, "colour_CIELAB": {"L*": 53, "a*": 5, "b*": -24, "C*": 24}, "sunlight_absorbed_by_an_opaque_piece_percent": 70, "daylight_through_a_10_nm_film_percent": 67, "absorption_of_a_small_sphere_in_water_um2_per_um3": {"400 to 700 nm": 15, "700 to 1350 nm": 14}, "mean_interband_ε2_from_800_to_2500_nm": 4.3}, "structure": {"cell": {"a": 7.819}, "sites": [["Sr", "8c", 0.25, 0.25, 0.25], ["Fe", "6b", 0, 0.5, 0.5], ["In", "2a", 0, 0, 0], ["O", "12d", 0.25, 0, 0.5], ["O", "12e", 0.2663, 0, 0]], "relaxed_in": "r²SCAN+U (U = 2.5 eV on Fe)", "starting_structure": "a calculated one from the Alexandria database"}, "ground_state": {"method": "r²SCAN+U", "program": "dft", "energy_above_hull_meV_per_atom": 39, "magnetic_order": "ferromagnetic"}, "notes_on_the_results": {"notes": ["The mean ε₁ first rises through zero at 1.09 eV, but with an ε₂ of 3.5 that is too damped to count as a plasmon. With such a loss a zero counts only if its width is under a fifth of its energy, and this one's width is 0.41 eV. The mean ε has no plasmon up to 24 eV.", "Up to 8 eV, the mean ε₂ of the transitions between bands has local peaks of 4.5 at 1.6 eV, 11 at 2.8 eV and 2.3 at 6.0 eV. It is already over 1 at 0.3 eV, the lowest energy that is looked at, so no onset is given.", "Between 0.5 and 5 eV, a small sphere of it in water absorbs with its most prominent peak at 4.36 eV, where its cross-section for each volume is 57 μm² per μm³ and ε is 0.29 + 2.7i. The sphere's plasmon needs ε₁ near −3.5 and a small ε₂.", "The remaining notes are on the crystal's structure and ground state.", "The Fe ions lie on a symmetry axis and, by a rough count from the net moment, may have their d level partly filled, and no run started from a Jahn–Teller distortion that alternates from ion to ion. So r²SCAN+U could have missed a gap that needs such a distortion, or an order of the orbitals or charges.", "The crystal comes out as a metal with its U, which suits insulators: a U favours moments, and an order of charges or orbitals that would open a gap can be missed."]}, "run_times": {"this_property": ["r²SCAN+U single point with independent-particle optics (20 atoms, 8×8×8 k-mesh, 206 bands, k·p interpolation between the k-points, spin-polarised): 74 s on 16 vCPUs (AMD EPYC)."]}}